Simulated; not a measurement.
{"formula": "K3LaTe2O9", "space_group": "P6_3/mmc", "property": "large polarons", "method": {"name": "r²SCAN, by Fröhlich's model and Feynman's solution of it, from the band masses, the Born charges and the vibrations at Γ", "program": "dft", "known_error": "In our tests on six simple semiconductors and halides, the electrons' coupling lay within 20% of the value that follows from measurements in five (listed by Devreese, arXiv:cond-mat/0004497) and was half of it in CuCl (whose measured phonon we took from memory), and holes, edges of d or f bands and compounds of Pb, Bi or Po weren't tested."}, "notes": ["Spin–orbit coupling is left out. Where an edge is made of the levels of Te, other than s levels, it can change that carrier's mass severalfold, and the other values change with the mass.", "Masses are in electron masses, at the polar phonons' energy from each band edge, and α is the Fröhlich coupling. The model leaves out short-range forces, which can trap a carrier whatever its α.", "The remaining notes are on the crystal's structure and ground state.", "The gap in r²SCAN is typically 20 to 30% too narrow, by our tests."], "caution": "Some of these results are doubtful; see the notes after them.", "structure": {"cell": {"a": 6.075, "c": 15.1}, "sites": [["K", "2b", 0, 0, 0.25], ["K", "4f", "1/3", "2/3", 0.1172], ["La", "2a", 0, 0, 0], ["Te", "4f", "1/3", "2/3", 0.6561], ["O", "6h", 0.5288, 0.0576, 0.25], ["O", "12k", 0.1794, 0.3588, 0.5946]], "relaxed_in": "r²SCAN", "starting_structure": "a measured one from the Crystallography Open Database"}, "values": {"electron_frohlich_coupling": null, "electron_polaron_binding_meV": null, "electron_polaron_mass_m_e": null, "hole_frohlich_coupling": null, "hole_polaron_binding_meV": null, "hole_polaron_mass_m_e": null, "mean_longitudinal_polar_phonon_meV": null}, "ground_state": {"method": "r²SCAN", "program": "dft", "energy_above_hull_meV_per_atom": 0, "magnetic_order": "none"}, "notes_on_the_results": {"notes": ["A vibration at Γ is imaginary, at 35i cm⁻¹, so the crystal would distort. That vibration's kinetic energy is 100% O.", "ε∞ is 3.15. What follows is for the undistorted crystal, and leaves out any vibration that stays imaginary with the long wave's own field. By the others, 1/ε∞ − 1/ε₀, as a mean over directions, is 0.238. The longitudinal polar modes that screen most lie between 22 and 99 meV. One mean stands for them only roughly. Of all this, only ε∞ counts as a value.", "Electrons, at Γ: the conductivity mass is 0.62, and α uses ⟨√m⟩² = 0.62. Summed over the polar modes, α is 3.31, and with a mean phonon of 48 meV the length √(ħ/2mω) is 11.3 Å. The polaron is bound by 167 meV, and its mass is 1.3. None of these numbers for the electrons counts as a value, since the crystal would distort.", "Holes, at Γ: the conductivity mass is 3.4, and α uses ⟨√m⟩² = 3.7. Summed over the polar modes, α is 8.14, and with a mean phonon of 48 meV the length √(ħ/2mω) is 4.6 Å. The polaron is bound by 480 meV, and its mass is 140. The polaron's binding and mass are unsure, since so strongly coupled a carrier may well trap itself and hop, which a large polaron's model doesn't describe. None of these numbers for the holes counts as a value, since the crystal would distort, and since their band is so far from a parabola that the fitted conductivity mass may be far too light."]}, "run_times": {"this_property": ["r²SCAN DFPT Γ-point phonons, permittivity and Born charges with their ground state (30 atoms, 32 k-points, further k-points of its own for the field's response): 6.9 min on 4 vCPUs (Intel Xeon 6975P-C).", "r²SCAN single point with band energies (30 atoms, 32 k-points, bands at 42 k-points): 24 s on 16 vCPUs (Intel Xeon).", "Together these used 34 vCPU-minutes."]}}